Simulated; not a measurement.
{"formula": "YBiSe3", "space_group": "P2_1/m", "property": "point defect", "of": {"defect": "Sn on Bi's site"}, "method": {"name": "r²SCAN+rVV10 supercell at one k-point, searched from several starting structures in PBEsol, corrected for its size, and set against HSE06's band edges", "program": "VASP 6.6.1, with our DFT code for the band edges and the permittivity, and pydefect 0.10.1 for the correction", "known_error": "Twenty donors' levels were 0.15 eV from measured ones on average, but the seven deeper than 0.1 eV were 0.4 off and the worst 1.4, and localised holes were up to 0.8 eV too deep; formation energies were 0.5 eV off for Schottky and Frenkel pairs, nearly all in halides, and a like calculation of neutral oxygen vacancies was 0.8 eV off."}, "notes": ["Charges from +1 to −1 were calculated, in a supercell of 50 atoms whose images lie 10.9 Å apart. There, at one mean-value k-point, away from Γ, VASP relaxed nine defect structures with PBEsol, and then, with r²SCAN+rVV10, the best at each charge that the defect held. A relaxation stops, often at its first step in the second functional, once it is predicted to gain under 4 meV more in the first or 8 meV in the second, and that gain is counted. One that runs out of steps may have up to 50 meV left. The size correction (after Kumagai and Oba) uses a static permittivity of 12 to 38 by axis.", "The remaining notes are on the crystal's structure and ground state.", "Without spin–orbit coupling, the gap in r²SCAN+rVV10 of a compound of Pb, Bi or Po can be far wider than the real one, as it is in PbTe and Bi₂Te₃.", "With spin–orbit coupling a gap in r²SCAN+rVV10 is usually too narrow, so it needn't be nearer the real one than the gap without."], "caution": "Some of these results are doubtful; see the notes after them.", "structure": {"cell": {"a": 7.117, "b": 4.118, "c": 10.389, "beta": 100.81}, "sites": [["Y", "2e", 0.235, 0.25, 0.4784], ["Bi", "2e", 0.3505, 0.25, 0.8555], ["Se", "2e", 0.5559, 0.25, 0.3531], ["Se", "2e", 0.748, 0.25, -0.0154], ["Se", "2e", 0.9761, 0.25, 0.6638]], "relaxed_in": "r²SCAN+rVV10", "starting_structure": "a calculated one from the Alexandria database"}, "values": {"host_band_gap_eV": 1.92, "stable_charges": [1, 0, -1], "transition_levels": [{"charges": "+1/0", "above_valence_band_eV": null, "below_conduction_band_eV": null}, {"charges": "0/-1", "above_valence_band_eV": 0.91, "below_conduction_band_eV": 1.0, "kind": "hole localised at the defect"}], "formation_energy_with_fermi_level_at_valence_band_top_eV": {"+1": -0.27, "0": 0.37, "-1": 1.29}, "formation_energy_with_fermi_level_in_mid_gap_eV": 0.33, "growth_for_these_energies": {"favours_the_defect": "most", "chemical_potentials_from_elements_at_0_K_eV": {"Sn": -0.58, "Bi": -0.54}, "in_equilibrium_with": ["the phases into which the crystal would decompose, in its place", "solid Bi₂Se₃ from the Materials Project", "solid SnSe₂ from the Materials Project", "solid SnSe from the Materials Project"]}, "unpaired_electrons": {"+1": 0, "0": 1, "-1": 0}}, "ground_state": {"method": "r²SCAN+rVV10", "program": "our DFT code", "energy_above_hull_meV_per_atom": 36, "magnetic_order": "none"}, "notes_on_the_results": {"notes": ["Aligned by the mean electrostatic potential, HSE06's valence-band top lies 0.17 eV below r²SCAN+rVV10's, and its conduction-band bottom 0.11 eV above r²SCAN+rVV10's, whose gap is 1.64 eV with the supercell's settings. These values leave out spin–orbit coupling, which narrows the ground state's gap by 0.78 eV. Unless it is said below, a deep level stays put while those edges move, so its depth changes by that edge's shift.", "The level (+1/0) isn't settled, since if the localised hole comes out too deep, it comes out too near the valence band. The crossing (+1/−1) doesn't depend on that, and lies 0.78 eV above the valence-band top. At the level (0/−1) the hole is localised on a single Sn (one with 6 Se neighbours). Its energy is taken from the orbital that it empties, in the distorted cell with that orbital filled, since r²SCAN would spread it out, and moves with the valence-band top from r²SCAN to HSE06. In our tests holes that spread this far over their neighbours came out 0.2 to 0.3 eV too deep in a cell of the usual size.", "At a charge of −1, it has 6 Se at 2.85 to 3.22 Å, where Bi had 6 Se at 2.82 to 3.15 Å. At a charge of +1, it has 6 Se at 2.67 to 2.91 Å, where Bi had 6 Se at 2.82 to 3.15 Å. At a charge of 0 the defect has the localised hole. 31% of its orbital is on one Sn, with 38% in all on four Se nearby. The Sn's 6 bonds to Se, of 2.85 to 3.22 Å, shorten by between 0.06 and 0.12 Å.", "These energies put the crystal 36 meV per atom above its competing phases of other formulas, so it is taken as level with them, which narrows the chemical potentials' range or fixes them.", "The following capture's numbers are only for information, and aren't settled, since the carrier is loosely trapped, and in GaN such a one's emission came out 0.8 eV too low. At a charge of 0 the defect can capture an electron from the conduction-band bottom, which frees 1.00 eV. The atoms then move, by 3.0 amu^½ Å in mass-weighted distance, and give 0.38 eV to phonons, so the emission peaks at 0.63 eV. Of that relaxation, 0.13 eV is the correction for the cell's size, mostly for the ions' polarisation beyond it. The motion and its forces are only those within the cell. By the forces that set off that motion, the phonons' mean energy is 20 meV, and so the Huang–Rhys factor is 19. That makes the band 0.20 eV wide at half its height in the cold, and 0.34 eV at 300 K. The two states' parabolas cross 0.26 eV up, which is the classical barrier to capture without light. Any error in HSE06's gap passes into these energies.", "These numbers aren't settled, and are only for information. Counted from the valence-band top, the runs put the level (+1/0) at 0.65 eV.", "With the Fermi level less than 0.27 eV above the valence-band top, or less than 0.63 eV below the conduction-band bottom, its energy is below zero, so it would form until it had pushed the Fermi level back.", "The charge 0 is stable by only 0.14 eV, which is within this method's error, so it may not be stable at all. Only the nearest neighbours are listed, so longer bonds may be left out."]}, "run_times": {"this_property": ["Our DFT code, r²SCAN single point, 2 runs (10 atoms): 10 s (36 k-points) and 18 s (144 k-points) on 4 vCPUs (AMD EPYC).", "Our DFT code, r²SCAN single point with band energies (10 atoms, 36 k-points, bands at 89 k-points): 8 s on 16 vCPUs (AMD EPYC).", "Our DFT code, r²SCAN single point with band energies, 2 runs (10 atoms, 36 k-points): 14 s (bands at 19 k-points) and 16 s (bands at 41 k-points) on 4 vCPUs (AMD EPYC).", "Our DFT code, HSE06 single point with band energies (10 atoms, 36 k-points, bands at 5 k-points): 2.4 min on 16 vCPUs (AMD EPYC).", "Our DFT code, r²SCAN single point with band energies (10 atoms, 72 k-points, bands at 4 k-points): 16 s on 4 vCPUs (AMD EPYC).", "Our DFT code, r²SCAN DFPT Γ-point phonons, permittivity and Born charges with their ground state (10 atoms, 48 k-points, further k-points of its own for the field's response): 1.7 min on 16 vCPUs (AMD EPYC).", "pydefect, finite-size charge corrections, 15 runs: 2 to 4 s each on 4 vCPUs, summing to 49 s.", "Its runs, timed or not, include those on the perfect crystal, and any on an element, but not those behind its hull of competing phases."]}}